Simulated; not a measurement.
{"material": "TaSn₂ on GaN(000-1)", "family": "contacts to nitride semiconductors", "design": {"semiconductor": "GaN", "face": "(000-1)", "contact": "TaSn2"}, "name": "TaSn₂ on GaN(000-1)", "semiconductor": "GaN", "semiconductor_face": "(000-1)", "contact": "TaSn2", "contact_structure": "relaxed from COD 1527604", "contact_space_group": "Fddd", "spin": "none, so any magnetic order is left out", "terminating_element": null, "segregated_element": null, "method": "Periodic cells of alternating semiconductor and contact, each with two interfaces and its own orientation of the contact, which takes the strain. The learned potential PET-MAD chose each cell's endings and arrangement. Our DFT code then relaxed all but the semiconductor's middle in r²SCAN (PAW, 480 eV). A barrier joins r²SCAN's Fermi level to the bulk's HSE06 band edges through the electrostatic potential in that middle, with spin–orbit coupling in the valence edge. It is the named face's, and the interface energy is the mean of that face's and the opposite one's. The interface energy is against the bulk semiconductor and the strained contact, whose strain energy is the learned potential's, at the chemical potentials given, which are in the middle of any range that is left free, and against the pure element for any added atoms. That with no reservoir has each cell at the potentials that favour it least, of those that the two crystals allow. A relaxation has settled once its forces are under 0.12 eV/Å and the next step promises under 0.03 eV, or once they are under 0.35 eV/Å and two steps have gained under 0.03 eV.", "check_against_measurements": {"summary": "This method failed its comparison with measurements on such contacts. Against published electron barriers of 13 contacts on GaN and AlN, it was 1.16 eV off (root mean square), though studies of n-type and p-type layers differ by more than that among themselves. Within one study, the difference between two contacts was 1.00 eV off, which is worse than the 0.42 eV of predicting none. AlGaN₂, BN, most compounds and interface energies are unchecked. That comparison came before the search was made to favour stoichiometric faces, and a rerun of most of its cases was still worse than predicting none. The calculated gaps of GaN and AlN are 3.15 and 5.61 eV, against a measured 3.43 (Liu et al., MRS Proceedings) and 6.02 (Physical Review B 82, 075208, 2010). So these values are this method's, and aren't known to be a real contact's.", "properties": {}}, "notes": ["with one cell, the barrier is that of the arrangement found, and another search could give a different one", "on this polar face the barrier is rough, as the potential's slope in the semiconductor's middle is followed in a straight line to the face", "every interface is clean and at 0 K; the search lets the outer 3 to 4 Å of each crystal mix, which for a reactive metal can take up most or all of the contact, as that may be only 11 Å thick", "the search is short and can miss the lowest arrangement, and the barriers have no image lowering or band bending", "the k-mesh is shifted to leave out the zone's centre, so states at a band's very edge aren't sampled; a negative barrier means that the Fermi level lies in the band, and its size is rough", "VASP supplied the band edges' small steps from the k-mesh to the true extrema, and the spin–orbit shift", "in choosing the cells, any more or less N than a stoichiometric face has was priced at whichever end of the semiconductor's range of chemical potentials favours it least", "the search could add or remove outer atoms, so the element that meets the contact needn't be the one that usually ends this face"], "caution": "Some of these results are doubtful; see the notes after them.", "electron_barrier_eV": 2.12, "hole_barrier_eV": 1.03, "hse06_band_gap_eV": 3.15, "interface_energy_J_per_m2": 0.56, "interface_energy_with_no_reservoir_J_per_m2": 1.2, "values_are": "means over the cells", "cells_without_a_result": 0, "barrier_standard_error_eV": 0.27, "barrier_standard_error_is": "from the 0.27 eV by which such a contact's cells usually scatter", "chemical_potentials_against_the_elements_eV": {"Ga": -0.65, "N": -0.65, "Ta": -0.11, "Sn": -0.06}, "cells": [{"contact_face": "(001)", "contact_strains_percent": [-2.5, -2.7], "area_angstrom2": 26.4, "formula": "Ga24N27Sn15Ta9", "electron_barrier_eV": 2.12, "hole_barrier_eV": 1.03, "interface_energy_J_per_m2": 0.56, "rough_electron_barrier_at_the_opposite_face_eV": 0.44, "k_mesh": [6, 6, 1], "largest_force_eV_per_angstrom": 0.286, "relaxation_settled": true, "thickest_mixed_layer_angstrom": 0.0, "contact_atoms": 24, "contact_atoms_over_3.6_angstrom_from_the_semiconductors": 18, "structure_from_the_learned_potential": {"lattice_angstrom": [[4.783, 2.761, 0.0], [-4.783, 2.761, 0.0], [3.198, -0.951, 41.271]], "species": ["Sn", "Sn", "Sn", "Ta", "Ta", "Ta", "N", "N", "N", "N", "Ga", "Ga", "Ga", "N", "N", "Ga", "Ga", "Ga", "N", "N", "N", "Ga", "Ga", "Ga", "N", "N", "N", "Ga", "Ga", "Ga", "N", "N", "N", "Ga", "Ga", "Ga", "N", "N", "N", "Ga", "Ga", "Ga", "N", "N", "N", "Ga", "Ga", "Ga", "N", "N", "N", "Ga", "Ga", "Ga", "N", "N", "N", "Sn", "Sn", "Sn", "Ta", "Ta", "Sn", "Sn", "Sn", "Sn", "Ta", "Ta", "Sn", "Sn", "Sn", "Sn", "Ta", "Ta", "Sn"], "cartesian_positions_angstrom": [[-1.474, 4.594, -13.58], [1.678, 4.514, -13.585], [0.136, 1.761, -13.14], [-1.699, 2.826, -11.18], [1.646, 2.832, -11.048], [4.753, 2.686, -11.037], [-3.217, 3.696, -10.034], [-0.007, 3.605, -10.039], [3.248, 3.727, -10.038], [-4.783, 2.752, -7.474], [-3.189, 3.68, -8.085], [-1.587, 0.928, -8.085], [-0.005, 3.666, -8.086], [1.599, 2.761, -7.474], [-1.598, 2.76, -7.463], [-1.593, 2.76, -5.497], [0.001, -0.004, -5.502], [1.597, 2.761, -5.502], [-3.189, 3.68, -4.885], [3.19, 3.679, -4.883], [0.002, 3.679, -4.882], [-3.188, 3.682, -2.917], [3.188, 3.682, -2.917], [0.0, 3.682, -2.917], [-1.594, 2.761, -2.277], [0.0, 0.0, -2.277], [1.594, 2.761, -2.277], [-1.594, 2.761, -0.32], [0.0, 0.0, -0.32], [1.594, 2.761, -0.32], [-3.188, 3.682, 0.32], [3.188, 3.682, 0.32], [0.0, 3.682, 0.32], [-3.188, 3.682, 2.277], [3.188, 3.682, 2.277], [0.0, 3.682, 2.277], [-1.594, 2.761, 2.917], [0.0, 0.0, 2.917], [1.594, 2.761, 2.917], [-1.594, 2.764, 4.871], [0.0, 0.003, 4.872], [1.596, 2.765, 4.871], [-3.188, 3.685, 5.505], [3.188, 3.684, 5.507], [0.0, 3.683, 5.505], [1.596, 0.926, 7.461], [0.0, 3.683, 7.461], [-1.595, 0.926, 7.467], [-4.777, 2.761, 8.088], [1.589, 2.762, 8.097], [-1.596, 2.772, 8.097], [-0.054, 0.039, 10.041], [-1.593, 2.702, 10.06], [1.651, 2.799, 10.061], [-1.591, 0.924, 10.692], [1.597, 0.936, 10.664], [-0.007, 3.68, 10.663], [0.079, 3.839, 12.755], [-3.269, 3.537, 12.758], [-1.599, 0.933, 14.494], [-1.593, 3.692, 15.073], [0.795, 2.308, 15.114], [-3.987, 2.312, 16.142], [-0.784, 2.328, 17.593], [2.372, 2.294, 17.595], [-3.988, 2.316, 19.13], [-1.599, 0.932, 19.996], [-1.596, 3.693, 20.095], [0.794, 2.311, 20.972], [-2.423, 2.27, 22.489], [3.999, 2.348, 22.495], [0.795, 2.308, 24.007], [-3.98, 2.302, 24.964], [-1.586, 0.923, 25.03], [-1.597, 3.69, 25.454]]}, "structure_relaxed_in_r2scan": {"lattice_angstrom": [[4.783, 2.761, 0.0], [-4.783, 2.761, 0.0], [2.509, -0.499, 41.29]], "species": ["Sn", "Sn", "Sn", "Ta", "Ta", "Ta", "N", "N", "N", "N", "Ga", "Ga", "Ga", "N", "N", "Ga", "Ga", "Ga", "N", "N", "N", "Ga", "Ga", "Ga", "N", "N", "N", "Ga", "Ga", "Ga", "N", "N", "N", "Ga", "Ga", "Ga", "N", "N", "N", "Ga", "Ga", "Ga", "N", "N", "N", "Ga", "Ga", "Ga", "N", "N", "N", "Ga", "Ga", "Ga", "N", "N", "N", "Sn", "Sn", "Sn", "Ta", "Ta", "Sn", "Sn", "Sn", "Sn", "Ta", "Ta", "Sn", "Sn", "Sn", "Sn", "Ta", "Ta", "Sn"], "cartesian_positions_angstrom": [[-1.473, 4.628, -13.549], [1.65, 4.531, -13.528], [-0.009, 1.886, -13.182], [-1.644, 2.868, -11.14], [1.612, 2.819, -11.07], [4.756, 2.794, -11.062], [-3.223, 3.705, -10.037], [-0.001, 3.664, -10.049], [3.207, 3.737, -10.056], [-4.788, 2.76, -7.468], [-3.193, 3.682, -8.089], [-1.596, 0.928, -8.098], [-0.004, 3.679, -8.097], [1.594, 2.765, -7.469], [-1.598, 2.764, -7.464], [-1.597, 2.762, -5.504], [-0.004, -0.0, -5.506], [1.593, 2.763, -5.506], [-3.192, 3.683, -4.879], [3.187, 3.683, -4.878], [-0.002, 3.682, -4.878], [-3.188, 3.682, -2.917], [3.188, 3.682, -2.917], [0.0, 3.682, -2.917], [-1.594, 2.761, -2.277], [0.0, 0.0, -2.277], [1.594, 2.761, -2.277], [-1.594, 2.761, -0.32], [0.0, 0.0, -0.32], [1.594, 2.761, -0.32], [-3.188, 3.682, 0.32], [3.188, 3.682, 0.32], [0.0, 3.682, 0.32], [-3.188, 3.682, 2.277], [3.188, 3.682, 2.277], [0.0, 3.682, 2.277], [-1.594, 2.761, 2.917], [0.0, 0.0, 2.917], [1.594, 2.761, 2.917], [-1.591, 2.758, 4.878], [0.003, -0.003, 4.878], [1.598, 2.759, 4.878], [-3.185, 3.679, 5.501], [3.192, 3.679, 5.502], [0.003, 3.679, 5.5], [1.602, 0.917, 7.464], [0.006, 3.674, 7.464], [-1.588, 0.916, 7.466], [-4.771, 2.752, 8.085], [1.598, 2.755, 8.088], [-1.589, 2.76, 8.088], [-0.039, 0.021, 10.046], [-1.582, 2.69, 10.058], [1.66, 2.783, 10.057], [-1.58, 0.91, 10.7], [1.612, 0.926, 10.654], [0.003, 3.66, 10.653], [0.111, 3.836, 12.754], [-3.267, 3.508, 12.755], [-1.574, 0.91, 14.27], [-1.571, 3.669, 15.062], [0.82, 2.289, 15.093], [-3.96, 2.288, 16.046], [-0.772, 2.281, 17.556], [2.422, 2.295, 17.551], [-3.96, 2.284, 19.063], [-1.572, 0.899, 19.949], [-1.562, 3.659, 20.066], [0.827, 2.278, 20.896], [-2.378, 2.282, 22.455], [4.025, 2.305, 22.44], [0.812, 2.291, 24.002], [-4.028, 2.3, 24.872], [-1.599, 0.968, 24.98], [-1.64, 3.714, 25.484]]}}], "notes_on_the_results": {"notes": ["in cell 1 the two interfaces together hold much more N than the semiconductor's formula gives, as the search could add and remove atoms; a real contact with less N to draw on could have another barrier", "the search could add or remove atoms at the chemical potentials given, as if from a reservoir, and the interface energy includes what that gained; had the two crystals been their only source, with pure elements left over, the same cells would give 1.20 J/m², or less if those elements reacted in turn"]}, "run_times": ["structure search with the learned potential PET-MAD (75 atoms): 278 s on 16 vCPUs (Intel Xeon).", "r²SCAN relaxation in our DFT code (75 atoms): 354 s on 16 vCPUs (Intel Xeon).", "r²SCAN single point in our DFT code (75 atoms): 665 s on 16 vCPUs (Intel Xeon)."]}